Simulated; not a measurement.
{"title": "A matched pair for the selective deposition of TiN: TiBr₄, with no inhibitor, on H-terminated Si and on SiO₂", "precursor": "TiBr₄ [titanium tetrabromide]", "series": ["Selective deposition: TiBr₄ [titanium tetrabromide], with no inhibitor, on two surfaces. The first is each member in turn, and the second is amorphous SiO₂ with 4.1 OH per nm²", "Selective deposition: each precursor, with no inhibitor, on two surfaces. The first is Si(100)-(2×1), with one H on each dimer atom, and the second is amorphous SiO₂ with 4.1 OH per nm²"], "method": "Plane-wave PAW DFT, on periodic slabs. Learned potentials quenched any glass and proposed the poses and paths, and r²SCAN+rVV10 refined the lowest, so it gives the structures, bond lengths and charges. The other functionals' energies are single points on those structures, with hybrids only where the slab has a gap. A lower pose or path may exist, and only a few sorts of first reaction were searched.", "known_errors": "Such calculations failed our test of whether they predict a measured selectivity. A kinetic rule, which we fixed beforehand, turned their energies into a call of growth on one surface, on the other, or with no selectivity. It was right for 22 of 50 published cases (44%), where always saying “no selectivity” is right for 25. Of the 25 selective cases it got 6 and had 3 backwards, and it called 9 of the other 25 selective. Where all the functionals agreed it was right for 19 of 38. On 24 further cases it got 11, as does that same guess. This tests the slabs, the energies and that rule together, and says nothing of any one energy's accuracy. The simpler comparisons of rates that are given here weren't tested themselves, and neither they nor the methods' agreement should be read as a forecast of whether or where a film grows. Each surface is one small, ideal patch, which is taken to stay as it is. A rate is that of the most reactive site that was found, however scarce, so a face with few such sites can seem as reactive as one with many. Steps, grain boundaries, dirt, later reactions, the precursor's decomposition in the gas and the growth of nuclei are left out, so a ratio of first steps' rates isn't a film's selectivity. This method's transition states missed our check against measurements: r²SCAN+rVV10 put 18 of 19, mostly of small molecules on silicon and metals, lower against the gas than experiments do, and was off by 0.38 eV on average (76% of their mean size, or 3.7 decades in a rate at 250 °C), and rev-vdW-DF2 by 0.30 eV (59%). A second check judged r²SCAN+rVV10's mean errors by pass marks that we fixed beforehand. Its measurements are mostly of small molecules, and its desorptions mostly of weakly bound ones, near 200 K. The 55 free-energy barriers to desorption from metals were 22% off, mostly too high, which passes, but is no better than guessing one value for all (rev-vdW-DF2 was 30% off, mostly too low, and misses). Without Au and Ag r²SCAN+rVV10's error is 32%, which would miss. The 31 on bare oxides and graphite were 18% off, which passes (rev-vdW-DF2 was 29% off, and misses). The 20 prefactors of desorption were 1.5 decades off, mostly too high, which only just passes, but is no better than guessing one value for all. The 16 free-energy barriers to a first reaction on metals were 26% off, mostly too low, which misses (rev-vdW-DF2 was 26% off, mostly too low, and misses). The 14 free-energy barriers to a layer's decomposition on metals were 51% off, mostly too high, which misses, and is no better than guessing one value for all (rev-vdW-DF2 was 50% off, and misses). The worst was four times too high, in a perfect layer that left its fragments no free site, and 3 more layers gave no value. The 10 chances that a precursor reacts at a collision were 4.2 decades off, too high in 8, which misses, and is no better than guessing one value for all (rev-vdW-DF2 was 4.0 decades off, too high in 8, and misses). About half of those references are our estimates from the dose that saturates a face, whereas the calculation is for its best site. The 12 chances that H₂ or CH₄ reacts at a collision with a metal were 1.6 decades off, too high in 12, which passes (rev-vdW-DF2 was 1.0 decades off, too high in 10, and passes). The 43 full layers' densities were 27% off, which misses. On metals the outcome was right for 42 of 43 molecules that react on heating, and 18 of 27 that leave whole, which misses. Another 5 of its slowest cases hadn't ended. No rate was checked for a precursor of Mo, Ru or Hf, on a native oxide, or for any precursor on a layer. Our H-terminated Si(100) is taken to keep all its H, but a dimer's loss of H₂ costs only 2.2 eV on average in r²SCAN+rVV10. So a hot face has some bare dimers, whose reactions are left out, and can outweigh those that are given. The SiO₂ slab isn't in its lowest form. The values here count from the slab as it was prepared, unless they say otherwise.", "definitions": "Energies are electronic ones, in eV, with no zero-point term. A binding energy, a top and a reaction energy count from the surface and the molecule apart, and are negative where they lie lower. A reaction's top is its highest saddle, or what stands in for one, and its products may lie higher still. Its barrier is that top above the whole molecule's bound state, as it's given. No barrier was searched between that state and the gas or a path's start, so the desorption barrier is taken as the binding's size. A reaction's values are those of the site where its path was followed, and its product may lie lower at another. A table of the fastest reaction's rates takes each method's own fastest at each temperature. A star marks what is bound to the surface, and ·H a molecule or ligand that has taken up a hydrogen.", "rates": {"about": "Rates are by transition-state theory, from each named method's energies on r²SCAN+rVV10's structures, with a value for each temperature. The spread is the range of the methods' logarithms. rev-vdW-DF2 and optB88-vdW are close kin, so their agreement shows little. Gases are ideal, with their translation, rigid rotation, symmetry number and spin. Calculated vibrations are r²SCAN+rVV10's harmonic ones, of the whole molecule and of the surface's light atoms that it engages. A small imaginary one counts as real, and any under 50 cm⁻¹ is raised to that. Estimated vibrations come from a rule of ours, which turns a gas's rigid motions into soft vibrations and is fitted to calculated ones, so their prefactors are only typical ones. On 919 calculated states, most of them outside that fit, it misses the free energy's thermal part by 12% on average (about 13-fold in a rate at 280 °C), and by far more with bulky ligands, so it's shifted to match a like calculated state where there is one. Every site is taken to cover 0.2 nm², to match the calculated one, to ignore its neighbours and to trap each molecule that strikes it while it's empty. Desorption follows from that by detailed balance. “At once” marks a constant over kT/h, about 10¹³ s⁻¹, where this theory fails and no spread is given. A reaction's rate is how fast an unreacted site is converted for good, if that were its only reaction. A product can fall back until its by-product leaves, or until a further step uses it up, which is assumed to take a second. Only the time that a site spends unreacted is counted, so a rate can exceed that step's. The rate includes the wait for a molecule, so it can't exceed the collisions, and methods that all reach that limit may still differ on the barrier. Tunnelling, other conformers and a weakly bound molecule's free gliding are left out, so the spread isn't the whole error. These are single steps on an ideal face, and not rates of growth.", "celsius": [250, 400, 550], "pressures_Pa": {"precursor": 10}}, "surfaces": {"H-terminated Si": {"is": "Si(100)-(2×1), with one H on each dimer atom", "note": "This is the flat monohydride, whereas a wafer that was last cleaned in HF is rougher and richer in H.", "slab's_band_edges_from_the_vacuum_eV": {"r²SCAN+rVV10": {"highest_filled": -5.24, "lowest_empty": -3.56}, "HSE06-D3(BJ)": {"highest_filled": -5.49, "lowest_empty": -3.37}}}, "SiO₂": {"is": "amorphous SiO₂ with 4.1 OH per nm²", "note": "This is one patch of 1.5 nm² of one glass, whose sites differ from each other and from other patches'. It has strained small rings, and hollows about 5 Å deep.", "its_form_here": "These are the values of another form of the surface, 0.02 eV below the prepared one in r²SCAN+rVV10, to which it relaxed once a molecule was taken off.", "slab's_band_edges_from_the_vacuum_eV": {"r²SCAN+rVV10": {"highest_filled": -7.92, "lowest_empty": -1.74}, "HSE06-D3(BJ)": {"highest_filled": -8.86, "lowest_empty": -1.55}}}}, "precursor_on_the_clean_surfaces": {"H-terminated Si": {"cell": "1.18 nm², 80 atoms before the gas, 2×2 k-points and 510 eV", "whole_molecule": {"held_by": "no bond or hydrogen bond, going by distances", "shortest_distances_Å": {"its Ti to the face's H": 2.98}, "binding_energy_eV": {"r²SCAN+rVV10": -0.38, "rev-vdW-DF2": -0.38, "optB88-vdW": -0.52, "HSE06-D3(BJ)": -0.65, "spread": "0.27 eV (71%)"}, "vibrations": "calculated", "desorption": {"log10_rate_constant_per_second": {"r²SCAN+rVV10": ["at once", "at once", "at once"], "rev-vdW-DF2": ["at once", "at once", "at once"], "optB88-vdW": [12.7, "at once", "at once"], "HSE06-D3(BJ)": [11.4, 12.6, 13.2]}}}, "fastest_reaction_by_r²SCAN+rVV10_at_400_C": {"equation": "Si–H* + TiBr₄ → Si–Br* + TiHBr₃", "sort": "a swap of its Br for the hydrogen of the face's Si–H", "lengths_at_its_top_Å": {"Si–H, parting": 2.03, "Si–Br, forming": 2.39, "Ti–H, forming": 1.75}, "barrier_eV": {"r²SCAN+rVV10": 1.06, "rev-vdW-DF2": 1.03, "optB88-vdW": 1.07, "HSE06-D3(BJ)": 0.94, "spread": "0.13 eV (12%)"}, "top_eV": {"r²SCAN+rVV10": 0.67, "rev-vdW-DF2": 0.65, "optB88-vdW": 0.54, "HSE06-D3(BJ)": 0.29, "spread": "0.38 eV (57%)"}, "reaction_energy_with_the_by_product_in_the_gas_eV": {"r²SCAN+rVV10": 1.01, "rev-vdW-DF2": 0.96, "optB88-vdW": 0.95, "HSE06-D3(BJ)": 0.81, "spread": "0.20 eV (20%)"}, "desorption_barrier_of_the_by_product_eV": {"r²SCAN+rVV10": 0.45, "rev-vdW-DF2": 0.4, "optB88-vdW": 0.52, "HSE06-D3(BJ)": 0.65, "spread": "0.25 eV (56%)"}, "vibrations": "calculated", "log10_prefactor_per_second_at_400_C": 12.1}, "log10_rate_of_the_fastest_reaction_per_site_per_second": {"r²SCAN+rVV10": [-7.7, -6.1, -5.1], "rev-vdW-DF2": [-7.5, -6.0, -5.0], "optB88-vdW": [-6.5, -5.2, -4.3], "HSE06-D3(BJ)": [-4.0, -3.2, -2.7], "spread": [3.7, 2.9, 2.4]}, "other_reactions": [{"equation": "TiBr₄ → TiBr₃* + Br*, opening one of the face's Si–Si bonds", "r²SCAN+rVV10": {"top_eV": 0.98, "reaction_energy_eV": 0.47}, "notes_on_the_results": {"doubts": ["At 400 °C its product mostly falls back."]}}, {"equation": "Si–H* + TiBr₄ → Si–TiBr₃* + HBr", "r²SCAN+rVV10": {"top_eV": 1.23, "reaction_energy_with_the_by_product_in_the_gas_eV": 1.15}}]}}, "comparison": {"about": "These are calculated steps on ideal slabs, and no forecast of whether or where a film grows, even where the methods agree. A rule that we built on such steps called 22 of 50 published cases of selective deposition rightly (44%), where always saying “no selectivity” gets 25. What follows comes from the same states as the rates above. The precursor's uptake is how often an empty site gains it for at least a second. Where the bound molecule stays that long, every collision is assumed to count, less any that a calculated saddle before that state turns back. Otherwise it's the collisions times the chance of its likeliest reaction that leaves its central atom there. It has a range where a product can fall back or carry that atom off, or where the whole molecule, if it ignored its neighbours, would fill most sites but leaves within a second, as the further step that uses that state up takes a second or no time. Where r²SCAN+rVV10 has a by-product leave within that second, its calculated exit is the further step, and gives no range.", "log10_of_the_precursor's_uptake_on_H-terminated Si_over_that_on_SiO₂": {"r²SCAN+rVV10": ["-14.5 to -9.1", "-11.2 to -7.0", "-9.1 to -5.6"], "rev-vdW-DF2": ["-12.8 to -7.6", "-9.9 to -5.8", "-8.0 to -4.7"], "optB88-vdW": ["-13.3 to -7.9", "-10.2 to -6.1", "-8.3 to -4.9"], "HSE06-D3(BJ)": ["-11.3 to -6.3", "-8.7 to -4.8", "-7.0 to -3.9"], "spread": [3.2, 2.5, 2.1]}, "at_400_C": "By r²SCAN+rVV10, on H-terminated Si the precursor is taken up by reacting (Si–H* + TiBr₄ → Si–TiBr₃* + HBr), at under 10^-10 s⁻¹, or at about 10^-6 s⁻¹ if the product of another path (Si–H* + TiBr₄ → Si–Br* + TiHBr₃), which can fall back or desorb, is used up at once. On H-terminated Si every H is taken to stay, but some may leave as H₂ at this temperature, and the uptake at the freed atoms, which is left out, could be far faster and so overturn any lead of the other face's. On SiO₂ the precursor is taken up by reacting (O–H* + TiBr₄ → O–TiBr₃* + HBr), at about 10^1 s⁻¹. On SiO₂ part of that reaction's way has no calculated top, so the rate may be too high. On SiO₂ that reaction may have an easier way than the one that is given, so the rate may be too low. Its calculated uptake is at least tenfold faster on SiO₂ by all 4 methods."}}